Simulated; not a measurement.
{"formula": "Pu4Cl5F4", "space_group": "I4/m", "property": "relaxed structure and formation energy", "method": {"name": "r²SCAN+U (U = 1 eV on Pu)", "program": "dft", "known_error": "On 18 oxides and halides of Np and Pu in our tests, each left out of the fit of its elements' energies, it missed measured formation enthalpies by 0.04 eV per atom on average, but, partly against estimated enthalpies, it put some halides 0.05 to 0.27 too low. Its competing phases and elements may have used any of our builds."}, "notes": ["A learned potential took the relaxation's first steps, and DFT finished it. No distortion of lower symmetry was looked for, except any that an order of spins or orbitals brings, so the crystal may be unstable against one.", "The energies of the metals with a U, and of O₂, F₂ and Cl₂, each have a shift that is fitted to measured formation enthalpies.", "The density takes Pu's mass number as 244.", "The states at the Fermi level are averaged over about 0.1 eV.", "A label such as Cl1 counts that element's sites, in the structure's order.", "The formation energy is relative to Pu's fitted energy, Cl₂'s fitted energy and F₂'s fitted energy.", "Our list of phases has no other structure of this formula, so none was compared.", "The moments on plutonium are the spins alone, without the orbital moment, which opposes the spin and is usually as large or larger. The real moments on plutonium, and their order, may be quite different, and in many such metals they vanish. With five 5f electrons plutonium's real moment is about 1 μB at most, and with six it is zero, so a larger spin here doesn't mean a larger real moment.", "Plutonium has no stable isotope, so this crystal is radioactive.", "The formation energy isn't corrected for spin–orbit coupling.", "r²SCAN+U can choose the wrong magnetic order, or give one to a crystal that really has none."], "caution": "Some of these results are doubtful; see the notes after them.", "values": {"formation_energy_eV_per_atom": -3.069, "energy_above_hull_meV_per_atom": 0, "band_gap_eV": 0.0, "states_at_fermi_level_per_eV_per_atom": 0.86, "unenhanced_sommerfeld_coefficient_mJ_per_K2_per_mol_of_atoms": 2.02, "density_g_per_cm3": 7.89, "volume_Å3_per_atom": 19.89, "magnetic_order": "ferromagnetic", "kind_of_order_is_decided_in_this_method": false, "net_moment_μB_per_formula_unit": 23.0, "band_gap_with_spin_orbit_eV": 0.0, "states_at_fermi_level_with_spin_orbit_per_eV_per_atom": 0.89, "dimensions_of_bonding": 3, "is_polar": false, "nearest_neighbours_Å": {"Pu–F": 2.45, "Pu–Cl": 2.95}, "neighbours": {"Pu": "3 F (1 at 2.45 and 2 at 2.48 Å) and 6 Cl at 2.95 to 3.11 Å", "Cl1": "4 Pu at 3.07 Å", "Cl2": "5 Pu (1 at 2.95, 2 at 3.00 and 2 at 3.11 Å)", "F": "3 Pu (1 at 2.45 and 2 at 2.48 Å)"}, "lowest_mixture_of_other_formulas": [{"formula": "Pu2ClF4", "space_group": "R-3m", "share_of_atoms": 0.538, "formation_energy_eV_per_atom": -3.724, "structure_is_from": "Alexandria"}, {"formula": "Pu2Cl5", "space_group": "C2/c", "share_of_atoms": 0.431, "formation_energy_eV_per_atom": -2.451, "structure_is_from": "OQMD"}, {"formula": "Pu", "share_of_atoms": 0.031}], "energy_above_that_mixture_meV_per_atom": -8}, "structure": {"cell": {"a": 11.175, "c": 4.141}, "sites": [["Pu", "8h", 0.0483, 0.2706, 0], ["Cl", "2a", 0, 0, 0], ["Cl", "8h", 0.2948, 0.366, 0], ["F", "8h", 0.1123, 0.5806, 0]], "relaxed_in": "r²SCAN+U (U = 1 eV on Pu)", "before_relaxation": {"source": "a calculated one from the Alexandria database", "space_group": "I4/m", "cell": {"a": 11.15, "c": 4.108}, "sites": [["Pu", "8h", 0.0484, 0.2676, 0], ["Cl", "2a", 0, 0, 0], ["Cl", "8h", 0.2949, 0.3651, 0], ["F", "8h", 0.1127, 0.5815, 0]]}}, "notes_on_the_results": {"notes": ["The values with spin–orbit coupling rest on a further run, with no atom moved and the spins started along c. All the others leave it out. The coupling's change in the states at the Fermi level is only rough, above all near a band's edge, since its tetrahedra aren't corrected for the bands' curvature.", "The hull is built from a list of measured and predicted phases of these elements, in the same method. Most of those were relaxed by a learned potential and then loosely by DFT, which in a few left the potential's cell as it was. Where a further search of such a phase's structure and magnetic order ended lower and lowers the hull, that result counts.", "Through its 6 Cl and 3 F, Pu shares faces with 4 Pu, edges with 6 Pu, and corners with 5 Pu.", "The relaxed crystal is itself among the listed phases, one from Alexandria.", "The lowest calculated mixture of competing phases rests on the fitted energy of Pu, with which that metal's compounds can be off by 1 eV for each of its atoms. Alloys and other metal-rich compounds of Pu are left out in r²SCAN+U, and one of them might lower the mixture.", "The magnetic order is undecided, since the lowest states are too close to rank with confidence.", "Occupations of the f shells' natural orbitals, out of 1 for each spin, with U = 1 eV on Pu: Pu, majority 1.00, 0.99 × 3, 0.98, 0.71, 0.02 and minority 0.02 × 2, 0.01 × 5. These 5f orbitals are found without spin–orbit coupling, which would mix them, so the real states are combinations of them.", "The electrons with a U may settle in several states, and this is the lowest that a search found in this cell.", "The crystal comes out as a metal with its U, which suits insulators: a U favours moments, and an order of charges or orbitals that would open a gap can be missed."]}, "run_times": {"relaxation_and_ground_state": ["The learned potential PET-OMat, first guess at the structure, which DFT may not use (13 atoms): 7 s on 4 vCPUs (AMD EPYC).", "r²SCAN+U single point, 5 runs (13 atoms, spin-polarised): from 34 s (24 k-points, light settings) to 1.9 min (48 k-points) on 4 vCPUs (Intel Xeon), summing to 5.8 min.", "r²SCAN+U single point, 16 runs (spin-polarised): from 36 s (13 atoms, 160 k-points, light settings) to 7.5 min (13 atoms, 384 k-points) on 16 vCPUs (Intel Xeon), summing to 37 min.", "r²SCAN+U search for the lowest filling of the orbitals, 2 runs (13 atoms, 24 k-points, spin-polarised, light settings): 48 s to 13 min each on 4 vCPUs (Intel Xeon).", "r²SCAN+U relaxation (13 atoms, 160 k-points, spin-polarised, 7 steps): 3.5 min on 16 vCPUs (Intel Xeon).", "r²SCAN+U single point with band energies, 3 runs (13 atoms, 384 k-points, spin-polarised): from 58 s (bands at 25 k-points) to 2.8 min (bands at 166 k-points) on 16 vCPUs, summing to 5.5 min.", "r²SCAN+U single point with density of states (13 atoms, 81 k-points, 648-point k-mesh for the density of states, spin-polarised): 69 s on 16 vCPUs (Intel Xeon).", "r²SCAN+U+SOC single point with density of states (13 atoms, 81 k-points, 648-point k-mesh for the density of states): 9.3 min on 16 vCPUs (Intel Xeon).", "Together these used 16 vCPU-hours."]}}